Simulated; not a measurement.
{"formula": "Zr2N2S", "space_group": "P-3m1", "property": "vacancy", "of": {"defect": "N vacancy", "charge": 0}, "method": {"name": "r²SCAN supercell, relaxed in a fixed cell", "program": "dft", "known_error": "In 25 pure metals the vacancy's energy was 0.3 eV from the measured one on average and up to 1.1 eV off, and five vacancies other than O's in compounds with a gap were 0.2 to 1.1 eV too low; no alloy or metallic compound was checked, and of magnetic compounds only two oxides, whose O vacancies were 0.3 and 0.9 eV too high."}, "notes": ["It is in a supercell of 90 atoms that repeats every 10.9 Å.", "In the compound the chemical potential of N is at most its element's, and wherever it is lower, the vacancy costs less by as much.", "This functional tends to spread electrons that may really be localised, with a distortion and a deep level, and no starting structure was made to localise a single one.", "Only the neutral defect was calculated, though in a crystal with a gap a charged one may cost less.", "The remaining notes are on the crystal's structure and ground state.", "A real form can lie above another if it is made at high pressure or temperature. DFT can also misrank two forms, as r²SCAN puts rutile above anatase, and hcp Co above bcc."], "values": {"formation_energy_with_its_atom_put_in_its_element_eV": 2.81, "the_same_with_no_atom_moved_eV": 3.39, "element_as": "N₂ molecules", "change_of_net_moment_muB": null}, "structure": {"cell": {"a": 3.618, "c": 6.439}, "sites": [["Zr", "2d", "1/3", "2/3", 0.296], ["N", "2d", "1/3", "2/3", 0.6342], ["S", "1a", 0, 0, 0]], "relaxed_in": "r²SCAN", "starting_structure": "a measured one from the Crystallography Open Database"}, "ground_state": {"method": "r²SCAN", "program": "dft", "energy_above_hull_meV_per_atom": 11, "magnetic_order": "none"}, "notes_on_the_results": {"notes": ["Relaxing moves the nearest atoms: 4 Zr by 0.07 Å outwards on average.", "It has no moment in this cell, where both spins share an odd number of electrons equally, though a lone vacancy would have at least one unpaired. The crystal's gap in r²SCAN is 0.89 eV, and the vacancy leaves 1.0 electrons in the conduction band or near it. Further filled levels lie up to about 0.1 eV above the valence band. Electrons or holes crowd the band of so small a cell, and an estimate of that, 0.27 eV, has been taken off the energy. Even so, the vacancy's energy can lie 0.5 eV from a lone one's.", "A learned potential (PET-OMat) gave DFT its first guess, and found no other low minimum by pushing the atoms around this vacancy.", "The remaining notes are on the crystal's structure and ground state.", "The crystal lies 11 meV per atom above another structure of this formula, a measured one (COD 4124514) in space group P6_3/mmc.", "At its size, the gap in r²SCAN is typically 20 to 40% too narrow, by our tests, and can be under half the real one."]}, "run_times": {"this_property": ["The learned potential PET-OMat, relaxations of a supercell with a vacancy (89 atoms, 1 defect position): 39 s on 16 vCPUs (AMD EPYC).", "r²SCAN relaxation in a fixed cell, 2 runs (9 k-points): 28 s (90 atoms, 5 steps) and 29 s (89 atoms, 4 steps) on 16 vCPUs (AMD EPYC).", "r²SCAN single point, 4 runs (89 atoms): from 19 s (9 k-points) to 39 s (9 k-points, spin-polarised) on 16 vCPUs (AMD EPYC), summing to 2.0 min.", "r²SCAN single point, 2 runs (5 atoms): 6 s (162 k-points) and 9 s (324 k-points) on 4 vCPUs (AMD EPYC).", "Together these used 59 vCPU-minutes.", "Its runs, timed or not, include those on the perfect crystal, but not any shared ones behind its element's energy."]}}